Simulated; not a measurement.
{"formula": "C14H12Br4Hg2N4", "space_group": "P-1", "property": "Bader charges", "method": {"name": "r²SCAN+rVV10, with Bader's analysis of the density", "program": "our DFT code", "known_error": "In our tests on over 100 crystals, our DFT code's and VASP's mean charges of an element differed by 0.01 e in the median, and by about 0.3 e at most, in perchlorates, where our DFT code's match a calculation with all the electrons."}, "notes": ["Sites are numbered by element in the order of the structure's list, and are given only where an element's atoms differ by 0.05 e or more.", "A Bader charge is not an oxidation state: in a salt it's usually smaller, and in an alloy it also counts how the atoms share the space.", "Our own script averages the atoms' charges, and gives any maximum of the density on a bond between two like atoms of a non-metal or metalloid to those atoms.", "The values leave out spin–orbit coupling.", "The remaining notes are on the crystal's structure and ground state.", "In a crystal of molecules, the gap in r²SCAN+rVV10 was typically 35 to 45% narrower than by G₀W₀ in our tests."], "structure": {"cell": {"a": 7.401, "b": 9.069, "c": 15.523, "alpha": 106.3, "beta": 94.86, "gamma": 107.32}, "sites": [["Hg", "2i", 0.1109, 0.1393, 0.1259], ["Hg", "2i", 0.3445, 0.4369, 0.3644], ["C", "2i", 0.0083, 0.2586, 0.8366], ["C", "2i", 0.0832, 0.3552, 0.7839], ["C", "2i", 0.0732, 0.3138, 0.9304], ["C", "2i", 0.1716, 0.8957, 0.4878], ["C", "2i", 0.2012, 0.7468, 0.4591], ["C", "2i", 0.2236, 0.5074, 0.8255], ["C", "2i", 0.217, 0.4651, 0.9725], ["C", "2i", 0.2631, 0.0163, 0.4521], ["C", "2i", 0.2915, 0.5616, 0.9189], ["C", "2i", 0.288, 0.5233, 0.0707], ["C", "2i", 0.3795, 0.983, 0.3889], ["C", "2i", 0.401, 0.6784, 0.1265], ["C", "2i", 0.4009, 0.8305, 0.3632], ["C", "2i", 0.4691, 0.208, 0.7033], ["N", "2i", 0.2521, 0.4279, 0.1255], ["N", "2i", 0.3136, 0.7148, 0.3986], ["N", "2i", 0.3362, 0.5146, 0.2097], ["N", "2i", 0.4255, 0.666, 0.2107], ["H", "2i", 0.0318, 0.3134, 0.7107], ["H", "2i", 0.0084, 0.2408, 0.9714], ["H", "2i", 0.1038, 0.8589, 0.1952], ["H", "2i", 0.0818, 0.9153, 0.5384], ["H", "2i", 0.1351, 0.6504, 0.4866], ["H", "2i", 0.2475, 0.1358, 0.4737], ["H", "2i", 0.2808, 0.5841, 0.7851], ["H", "2i", 0.4033, 0.6796, 0.9498], ["H", "2i", 0.364, 0.2517, 0.6739], ["H", "2i", 0.3927, 0.0999, 0.7202], ["H", "2i", 0.4534, 0.0744, 0.3598], ["H", "2i", 0.4616, 0.7922, 0.1135], ["Br", "2i", -0.0013, 0.255, 0.3188], ["Br", "2i", 0.2359, 0.9722, 0.9472], ["Br", "2i", 0.2993, 0.4652, 0.5774], ["Br", "2i", 0.4233, 0.142, 0.2036]], "relaxed_in": "r²SCAN+rVV10", "starting_structure": "a measured one from the Crystallography Open Database"}, "values": {"mean_charges_e": {"Hg": 0.77, "C": 0.15, "N": -0.73, "H": 0.08, "Br": -0.42}, "charges_of_unlike_sites_e": {"C1": -0.05, "C2": -0.05, "C3": -0.03, "C4": -0.03, "C5": 0.54, "C6": -0.03, "C7": 0.01, "C8": -0.04, "C9": -0.04, "C10": 0.49, "C11": -0.01, "C12": 0.43, "C13": 0.55, "C14": 0.34, "N1": -0.66, "N2": -1.31, "N3": -0.12, "N4": -0.84, "H1": 0.04, "H2": 0.05, "H3": 0.05, "H4": 0.08, "H5": 0.1, "H6": 0.09, "H7": 0.08, "H8": 0.06, "H9": 0.1, "H10": 0.09, "H11": 0.1, "H12": 0.16}, "mean_basin_volumes_Å3": {"Hg": 22.8, "C": 10.5, "N": 11.9, "H": 6.3, "Br": 37.3}}, "ground_state": {"method": "r²SCAN+rVV10", "program": "our DFT code", "energy_above_hull_meV_per_atom": 268, "magnetic_order": "none"}, "notes_on_the_results": {"notes": ["The remaining notes are on the crystal's structure and ground state.", "Its volume ends 5% smaller than in the measured structure from which it began. The calculation leaves out thermal and zero-point expansion."]}, "run_times": {"this_property": ["Our DFT code, r²SCAN+rVV10 single point with Bader charges (72 atoms, 48 k-points): 99 s on 16 vCPUs (Intel Xeon)."]}}